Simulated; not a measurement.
{"formula": "Ni2PtCu", "space_group": "I4/mmm", "property": "optical response and colour of a metal", "method": {"name": "r²SCAN", "program": "dft", "known_error": "In our tests on 21 metals, its reflectance near 633 nm missed the measured one by 4 percentage points in the median, but by 19 to 28 in copper, TiN and AuAl₂, and in an earlier test by 38 in VN."}, "notes": ["The spectrum is that of independent particles, without local fields or spin–orbit coupling. The free electrons' damping isn't calculated, but taken as 0.1 eV. The transitions between bands are smeared by 0.1 eV, and their lifetimes, which would smooth peaks and dips, are left out.", "A reflectance is a flat surface's at normal incidence, and the colour is that of its mirror reflection in daylight. They and ε are means over polarisations. The film is free-standing and has that mean ε, and the sunlight is AM1.5G. The sphere is far smaller than the wavelength, and a value for a range is a mean over photon energy.", "r²SCAN puts the filled d bands of Cu too high, so any transitions from them begin too low, in a true metal by some tenths of an eV. These are the figures of the magnetic order that is given, and can change much with that order. The plasma energy and colour can be far off if the moments are false.", "The lowest plasmon is taken as the first energy at which ε₁ rises through zero with an ε₂ under 2, or under 5 if that zero is sharp.", "The remaining notes are on the crystal's structure and ground state.", "r²SCAN can give a metal moments that are too large, or that the real one lacks, and can choose the wrong order."], "values": {"unscreened_plasma_energy_of_free_electrons_eV": 5.48, "least_unscreened_plasma_energy_over_polarisations_eV": 5.09, "polarisation_of_plasmon_and_onset": "across c", "lowest_plasmon_eV": null, "interband_onset_eV": null, "reflectance_percent": {"450 nm": 62, "550 nm": 66, "633 nm": 69, "650 nm": 70}, "permittivity_at_633_nm": {"ε1": -14, "ε2": 21}, "interband_ε2": {"0.5 eV": 92, "0.75 eV": 55, "1 eV": 63, "1.25 eV": 41, "1.5 eV": 32, "2 eV": 20, "3 eV": 12, "5 eV": 4.8}, "plasmonic_quality_−ε1/ε2_at_633_nm": 0.67, "colour_CIELAB": {"L*": 85, "a*": 0, "b*": 4, "C*": 4}, "sunlight_absorbed_by_an_opaque_piece_percent": 29, "daylight_through_a_10_nm_film_percent": 22, "width_of_hyperbolic_range_eV": 0.0, "absorption_of_a_small_sphere_in_water_um2_per_um3": {"400 to 700 nm": 15, "700 to 1350 nm": 3.1}, "mean_interband_ε2_from_800_to_2500_nm": 53}, "structure": {"cell": {"a": 3.651, "c": 7.237}, "sites": [["Ni", "4d", 0, 0.5, 0.25], ["Pt", "2a", 0, 0, 0], ["Cu", "2b", 0, 0, 0.5]], "relaxed_in": "r²SCAN", "starting_structure": "a calculated one from the Alexandria database"}, "ground_state": {"method": "r²SCAN", "program": "dft", "energy_above_hull_meV_per_atom": 44, "magnetic_order": "ferromagnetic"}, "notes_on_the_results": {"notes": ["The free electrons' plasma energy is 5.48 eV (5.7 across c and 5.1 along c). The plasmon is given for light polarised across c, where the crystal conducts best. That polarisation's ε₁ first rises through zero at 5.55 eV, but with an ε₂ of 4.7 that is too damped to count as a plasmon. With such a loss a zero counts only if its width is under a fifth of its energy, and this one's width is 5.47 eV. That polarisation has no plasmon up to 24 eV.", "Up to 8 eV, the mean ε₂ of the transitions between bands has a local peak of 5.4 at 6.3 eV. For light polarised across c, the ε₂ of the transitions between bands is already over 1 at 0.3 eV, the lowest energy that is looked at, so no onset is given.", "The absorption of a small sphere of it in water has no strong, clear peak between 0.5 and 5 eV, but rises to 104 μm² per μm³ by 5 eV. The sphere's plasmon needs ε₁ near −3.5 and a small ε₂.", "From 7.48 eV to 8 eV, the highest that is looked at, ε₁ is negative for one polarisation and positive for another, and that is the widest of several such stretches. But to count as hyperbolic it has to be larger in size than ε₂ in both, and no such range is 0.05 eV wide. Within that stretch it comes nearest at 7.69 eV, where ε is −0.36 + 3.3i across c and 0.37 + 3.3i along c."]}, "run_times": {"this_property": ["r²SCAN single point with independent-particle optics (4 atoms, 4,800 k-points, 71 bands, k·p interpolation between the k-points, spin-polarised): 6.1 min on 4 vCPUs (AMD EPYC)."]}}